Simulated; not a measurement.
{"formula": "Y6C3Te2", "space_group": "C2/m", "property": "plasma frequency and Fermi velocity", "method": {"name": "r²SCAN", "program": "The DFT code and BoltzTraP2 26.3.1", "known_error": "In our tests on 28 metals, its plasma frequencies missed the measured ones by 13% in the median and were mostly too high, most of all in the magnets Fe and FeSn, at 1.7 and 2.6 times the measured."}, "notes": ["BoltzTraP2 interpolated the bands from 639 irreducible k-points. The sums over the Fermi surface are at 300 K, without spin–orbit coupling. The plasma frequency is Drude's, unscreened. All electrons are taken to have one mean free path λ, which isn't calculated. Correlations that make electrons heavier are left out.", "These are the figures of the magnetic order that is given, and can change much with that order.", "The remaining notes are on the crystal's structure and ground state.", "r²SCAN can give a metal moments that are too large, or that the real one lacks, and can choose the wrong order."], "structure": {"cell": {"a": 6.49, "b": 11.252, "c": 7.405, "beta": 107.13}, "sites": [["Y", "4i", 0.2708, 0, 0.8187], ["Y", "8j", 0.228, 0.1674, 0.1851], ["C", "2a", 0, 0, 0], ["C", "4g", 0, 0.3297, 0], ["Te", "4h", 0, 0.1658, 0.5]], "relaxed_in": "r²SCAN", "starting_structure": "a calculated one from the Alexandria database"}, "values": {"plasma_frequency_eV": 1.99, "rms_fermi_velocity_1e5_m_per_s": 3.47, "resistivity_times_mean_free_path_1e-16_ohm_m2": 46.5, "lowest_plasma_frequency_eV": 1.21, "highest_plasma_frequency_eV": 2.39, "resistivity_times_mean_free_path_along_best_axis_1e-16_ohm_m2": 33.6, "resistivity_times_mean_free_path_along_worst_axis_1e-16_ohm_m2": 99.4, "spin_polarisation_of_current_percent": 18}, "ground_state": {"method": "r²SCAN", "program": "dft", "energy_above_hull_meV_per_atom": 0, "magnetic_order": "ferromagnetic"}, "notes_on_the_results": {"notes": ["The plasma frequency is 2.39 eV at 2° from a, 2.16 along b and 1.21 at 2° from the normal to the ab plane, with a root mean square of 1.99.", "The resistivity times λ is 33.6 × 10⁻¹⁶ Ω m² at 2° from a, 40.6 along b and 99.4 at 2° from the normal to the ab plane, with a harmonic mean of 46.5.", "The mean plasma frequency is 1.53 eV for the majority spin and 1.27 eV for the minority spin, which add in squares. In these sums the two spins have 0.13 and 0.17 states per eV and atom, with root-mean-square velocities of 4.08 and 2.93 × 10⁵ m/s. With one relaxation time, the current's spin polarisation is 18%, in favour of the majority spin."]}, "run_times": {"this_property": ["r²SCAN single point with band energies, 5 runs (11 atoms, 384 k-points, spin-polarised): from 42 s (bands at 88 k-points) to 56 s (bands at 639 k-points) on 16 vCPUs (AMD EPYC), summing to 3.9 min.", "BoltzTraP2, band interpolation and Boltzmann transport, 3 runs (11 atoms, 8 bands): from 4 s (88 irreducible k-points) to 5 s (639 irreducible k-points) on 4 vCPUs (AMD EPYC), summing to 13 s.", "Together these used 62 vCPU-minutes."]}}